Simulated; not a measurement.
{"formula": "HfZr2P2", "space_group": "P4/mbm", "property": "relaxed structure and formation energy", "method": {"name": "r²SCAN", "program": "dft", "known_error": "On compounds other than oxides and halides in our tests, it missed measured formation enthalpies by 0.06 eV per atom and volumes by 1.6% on average. Its competing phases and elements may have used any of our builds. Put on one zero, their energies agreed within 0.13 meV per atom in nine of ten, but about one magnetic run in fifty ended in another state."}, "notes": ["A learned potential took the relaxation's first steps, and DFT finished it. No distortion of lower symmetry was looked for, except any that an order of spins or orbitals brings, so the crystal may be unstable against one.", "The values with spin–orbit coupling rest on a further run, with no atom moved. All the others leave it out.", "The hull is built from a list of measured and predicted phases of these elements, in the same method. Most of those were relaxed by a learned potential and then loosely by DFT, which in a few left the potential's cell as it was.", "In our tests the cohesive energies of 22 transition metals missed by 0.4 eV per atom on average, and a compound carries its elements' errors in proportion.", "The states at the Fermi level are averaged over about 0.1 eV.", "The formation energy is relative to hcp Hf, ω-Zr (lower in r²SCAN than its usual form) and black P (measured enthalpies usually start from red P or else from white P, which lies higher)."], "structure": {"cell": {"a": 6.977, "c": 3.628}, "sites": [["Hf", "2a", 0, 0, 0], ["Zr", "4h", 0.1605, 0.6605, 0.5], ["P", "4g", 0.3583, 0.8583, 0]], "relaxed_in": "r²SCAN", "before_relaxation": {"source": "a calculated one from the Alexandria database", "space_group": "P4/mbm", "cell": {"a": 6.989, "c": 3.634}, "sites": [["Hf", "2a", 0, 0, 0], ["Zr", "4h", 0.1612, 0.6612, 0.5], ["P", "4g", 0.3595, 0.8595, 0]]}}, "values": {"formation_energy_eV_per_atom": -1.301, "energy_above_hull_meV_per_atom": 52, "cohesive_energy_eV_per_atom": 6.2, "band_gap_eV": 0.0, "states_at_fermi_level_per_eV_per_atom": 0.26, "unenhanced_sommerfeld_coefficient_mJ_per_K2_per_mol_of_atoms": 0.62, "density_g_per_cm3": 7.95, "volume_Å3_per_atom": 17.66, "magnetic_order": "none", "formation_energy_with_spin_orbit_eV_per_atom": -1.303, "band_gap_with_spin_orbit_eV": 0.0, "states_at_fermi_level_with_spin_orbit_per_eV_per_atom": 0.27, "dimensions_of_bonding": 3, "is_polar": false, "nearest_neighbours_Å": {"Zr–P": 2.67, "Hf–P": 2.69}, "neighbours": {"Hf": "4 P at 2.69 Å, 8 Zr at 3.19 Å and 2 Hf at 3.63 Å", "Zr": "6 P (2 at 2.67 and 4 at 2.78 Å), 7 Zr (1 at 3.17, 2 at 3.63 and 4 at 3.71 Å) and 4 Hf at 3.19 Å [distorted ZrP₆ trigonal prism]", "P": "6 Zr (2 at 2.67 and 4 at 2.78 Å), 2 Hf at 2.69 Å and 1 P at 2.80 Å"}, "lowest_mixture_of_other_formulas": [{"formula": "Zr3P2", "space_group": "Pnma", "share_of_atoms": 0.667, "formation_energy_eV_per_atom": -1.387, "structure_is_by_analogy": true}, {"formula": "Hf3P2", "space_group": "Pnma", "share_of_atoms": 0.333, "formation_energy_eV_per_atom": -1.26, "structure_is_from": "the Materials Project"}], "energy_above_that_mixture_meV_per_atom": 44}, "notes_on_the_results": {"notes": ["Through its 4 P, Hf shares edges with 8 Zr, and corners with 4 Hf (Hf–P–Hf 133°) and 8 Zr. Through its 6 P, Zr shares faces with 3 Zr, edges with 4 Hf and 6 Zr, and corners with 4 Hf and 8 Zr (Zr–P–Zr 144°).", "The crystal lies 52 meV per atom above another structure of this formula, one from our own calculations in space group Pnma. That structure has a formation energy of −1.354 eV per atom and 18.5 Å³ per atom, and is listed with 20 atoms in its primitive cell. On its own mesh of k-points, that structure's gap is zero in r²SCAN.", "No lower state came from starting with parallel or opposed spins.", "Its electrons could fill whole bands, but these overlap the next by at least 0.93 eV."]}, "run_times": {"relaxation_and_ground_state": ["The learned potential PET-MAD, first guess at the structure, which DFT may not use (10 atoms): 11 s on 4 vCPUs (AMD EPYC).", "r²SCAN single point, 10 runs: from 7 s (10 atoms, 180 k-points, light settings) to 29 s (20 atoms, 96 k-points, spin-polarised, light settings) on 4 vCPUs (AMD EPYC), summing to 2.5 min.", "r²SCAN single point, 2 runs (20 atoms, spin-polarised, light settings): 14 s (96 k-points) and 17 s (90 k-points) on 16 vCPUs.", "r²SCAN relaxation (10 atoms, 216 k-points, 5 steps): 23 s on 4 vCPUs (AMD EPYC).", "r²SCAN single point with band energies (10 atoms, 252 k-points, bands at 138 k-points): 8 s on 16 vCPUs (AMD EPYC).", "r²SCAN single point with density of states (10 atoms, 108 k-points, 864-point k-mesh for the density of states): 19 s on 4 vCPUs (AMD EPYC).", "r²SCAN+SOC single point with density of states (10 atoms, 108 k-points, 864-point k-mesh for the density of states): 20 s on 16 vCPUs (AMD EPYC).", "Together these used 29 vCPU-minutes."]}}